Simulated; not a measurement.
{"material": "amorphous SiO₂/largely crystalline HfO₂ with an oxide layer of 50% Cs and 50% Nb", "family": "dipole layers between amorphous silica and largely crystalline hafnia", "design": {"dopant": "Cs", "codopant": "Nb", "share": 50}, "added_cations_1e14_per_cm2": {"Cs": 3.63, "Nb": 3.63}, "method": "Learned potentials made this structure. NEP89 quenched the two films, and PET-MAD relaxed them, and then, with every mass set to 25 u, melted the middle of the stack at 5000 K, held it at 3200 K for 4.5 ps, cooled it to 1400 K in 9 ps and then to 100 K, and relaxed it. r²SCAN at 500 eV (PAW, Γ point, dipole correction) then relaxed it for up to 12 steps, towards 0.12 eV/Å. Atoms tagged 0 stayed where the potentials put them, and those tagged 2 moved as one body. The undoped stacks' and crystalline oxides' values were calculated beforehand in the DFT code, with the same PAW files. A threshold shift is the vacuum step of a blank, which is the same stack with a layer of HfO₂, less this stack's.", "check_against_measurements": "This method missed its check: for six elements, differences between mean shifts were 0.32 V off, where 0.25 was allowed and predicting no change gives 0.44. That supports a large change's direction, and not its size. The other quantities are unchecked. No measured shift was compared for Cs. No measured shift was compared for Nb.", "limits": "There is no silicon channel, gate metal or fixed charge, and the layer was put at the interface by hand. The potentials have no explicit long-range electrostatics. PET-MAD's energies favour large dipoles more than r²SCAN's do, so it probably exaggerates differences between layers. The slab's free faces can set its gap. The melt's height is fixed by an assumed volume for each oxide, which the added thickness mostly repeats.", "note": "This is one small glass. Its step scatters from glass to glass by 0.6 to 1.2 V, depending on the layer, so only the mean of many is a prediction. A state's shares are as the DFT code divides it among the atoms, and another division would give other shares.", "zero_of_the_shifts": "The blank only adds HfO₂ to HfO₂, which should shift nothing, yet its vacuum step lies 0.26 ± 0.05 V from that of the stack with no layer, for an unknown cause. So the zero of these shifts is unsure by about that much, and those from the blank were mostly more negative than the measured ones.", "threshold_shift_of_all_cells_V": {"mean": -1.12, "standard_error": 0.103, "cells": 126, "mean_from_the_stack_with_no_layer": -0.86}, "r2SCAN": {"vacuum_step_hafnia_less_silica_eV": 1.716, "slab_gap_eV": 2.16, "highest_filled_state_shares": {"O": 0.95, "Si": 0.0, "Hf": 0.04, "Nb": 0.01, "Cs": 0.0}, "lowest_empty_state_shares": {"O": 0.73, "Si": 0.25, "Hf": 0.0, "Nb": 0.0, "Cs": 0.01}, "threshold_shift_V": -3.006, "largest_force_left_eV_per_angstrom": 0.112, "dopants": {"Cs": {"effective_coordination_number": 4.92, "oxygen_bond_angstrom": 3.0, "share_of_its_oxygens_on_Si": 0.06, "share_of_its_oxygens_on_Hf": 0.67}, "Nb": {"effective_coordination_number": 4.36, "oxygen_bond_angstrom": 1.903, "share_of_its_oxygens_on_Si": 0.0, "share_of_its_oxygens_on_Hf": 0.69}}, "Si_O_Si_bridges": 48, "oxygens_on_one_Si": 0, "O_O_bonds": 0}, "structure_from_the_learned_potentials": {"cell_angstrom": [10.5, 10.5, 30.0], "elements": "O Si O Si O O O Si Si Si Si O O O O O O O Si O O O O O O O O Si Si O O O Si Si Si Si O O O O O Si O Si Si O O Si O O O Si Si Si O O Si O O O O O O O O O O Si Si O O Si O O O Hf Hf O O O O Hf Hf O O Hf O O O Hf Hf O Hf O O O O O O Hf Hf Hf O Hf Hf O O O O O O O O O Hf Hf Hf O O O O Hf Hf O O O Hf O O Hf O Hf Hf O Hf O O O O Hf O O O O O Nb Nb O Nb Cs Cs O O O O O O Cs O O Nb Cs O O", "tags": "00011100100010000111001100100010110000110000111000011111110011111011111012211122112222122111112111222211121111111112222122222211112121212212222211111111111111111111", "positions_angstrom": [[5.39, 8.342, 5.671], [2.246, 3.444, 5.755], [2.34, 6.485, 7.739], [2.374, 9.007, 11.378], [9.057, 5.294, 10.509], [6.211, 9.34, 12.472], [1.194, 2.421, 5.038], [0.856, 8.887, 6.254], [7.714, 4.62, 9.888], [4.861, 2.137, 6.37], [2.404, 6.354, 6.11], [0.125, 1.775, 7.363], [9.772, 9.422, 10.13], [1.341, 10.381, 5.816], [5.27, 7.155, 7.987], [6.27, 3.005, 6.382], [5.158, 4.375, 8.23], [1.549, 1.717, 9.469], [1.696, 1.399, 11.022], [5.607, 6.762, 12.473], [3.773, 2.955, 5.463], [7.704, 4.504, 8.265], [8.778, 10.011, 12.499], [1.519, 2.117, 14.99], [3.962, 6.274, 5.741], [1.108, 8.76, 7.851], [2.342, 8.086, 10.046], [6.443, 4.4, 7.234], [5.823, 9.786, 6.285], [7.312, 9.922, 5.696], [7.428, 10.45, 10.28], [1.628, 7.661, 5.515], [5.453, 5.291, 11.812], [6.41, 2.7, 11.431], [0.986, 2.712, 8.342], [5.941, 8.342, 8.842], [6.418, 5.698, 6.242], [5.719, 9.681, 7.914], [2.667, 0.104, 11.138], [0.892, 8.988, 12.118], [4.353, 1.982, 7.921], [0.433, 1.247, 5.859], [5.031, 0.62, 5.811], [8.786, 10.09, 6.249], [10.158, 9.952, 11.619], [5.243, 8.341, 10.288], [3.633, 8.548, 12.285], [1.553, 7.498, 8.753], [9.752, 8.802, 5.986], [9.444, 0.815, 5.397], [1.853, 4.984, 5.42], [2.634, 4.169, 11.107], [0.075, 5.206, 9.941], [5.175, 8.224, 11.897], [3.096, 3.846, 9.601], [2.31, 2.709, 11.797], [7.295, 10.398, 11.898], [5.188, 2.56, 10.363], [0.121, 3.906, 8.99], [8.699, 10.322, 7.864], [7.571, 8.206, 9.03], [6.372, 5.389, 10.449], [6.037, 3.91, 12.496], [0.291, 6.638, 9.266], [0.249, 0.974, 11.632], [2.088, 3.343, 7.354], [3.84, 5.031, 11.745], [8.405, 9.596, 9.26], [4.446, 3.162, 9.016], [7.708, 3.135, 10.573], [6.735, 1.376, 12.305], [5.295, 6.881, 6.385], [8.626, 5.524, 19.107], [7.76, 0.56, 24.958], [7.432, 9.31, 23.145], [4.879, 5.645, 20.767], [7.2, 0.554, 19.449], [3.238, 6.116, 19.759], [10.2, 0.564, 24.908], [4.903, 9.316, 22.949], [8.825, 4.171, 21.307], [5.355, 3.949, 17.449], [1.069, 4.06, 23.434], [2.509, 4.058, 24.96], [4.95, 7.564, 24.907], [8.905, 5.81, 24.534], [3.577, 3.739, 18.152], [7.76, 4.06, 24.963], [2.182, 2.31, 23.146], [1.916, 0.324, 19.337], [7.575, 3.812, 19.746], [5.904, 2.397, 19.188], [10.22, 2.489, 20.78], [0.824, 0.719, 17.558], [2.51, 0.559, 24.96], [8.809, 7.464, 21.086], [6.059, 0.528, 21.3], [2.997, 8.998, 19.992], [7.432, 2.311, 23.147], [3.654, 5.809, 24.535], [3.655, 9.308, 24.534], [6.319, 4.061, 23.435], [0.904, 7.506, 21.268], [9.855, 5.823, 20.811], [9.934, 9.079, 20.84], [2.182, 9.31, 23.146], [3.579, 3.929, 20.877], [0.88, 4.186, 21.265], [6.141, 3.998, 21.359], [0.67, 5.84, 19.159], [0.522, 0.489, 21.158], [8.262, 1.882, 20.455], [1.5, 2.308, 19.619], [2.569, 7.598, 17.396], [4.709, 2.324, 20.867], [1.068, 0.56, 23.435], [8.906, 2.31, 24.536], [10.2, 4.065, 24.904], [10.154, 2.317, 22.95], [5.127, 2.057, 16.429], [7.76, 7.56, 24.959], [1.069, 7.56, 23.432], [8.905, 9.31, 24.534], [2.509, 7.558, 24.958], [10.153, 9.319, 22.948], [10.153, 5.818, 22.949], [4.706, 9.438, 20.83], [7.025, 0.457, 17.442], [9.556, 2.931, 16.168], [1.843, 7.496, 19.333], [2.182, 5.808, 23.145], [2.088, 4.248, 19.361], [6.319, 7.56, 23.434], [3.492, 0.773, 20.767], [6.318, 0.559, 23.433], [7.489, 3.94, 17.484], [7.432, 5.809, 23.148], [10.2, 7.565, 24.905], [4.86, 9.188, 16.154], [3.654, 2.309, 24.536], [4.904, 2.315, 22.951], [4.95, 4.064, 24.907], [4.95, 0.561, 24.906], [4.903, 5.818, 22.95], [5.887, 5.126, 19.125], [9.373, 4.547, 17.464], [5.132, 0.322, 17.219], [8.501, 9.685, 19.669], [3.954, 7.386, 16.185], [9.908, 4.3, 13.736], [3.923, 1.116, 13.978], [9.474, 5.935, 16.319], [5.516, 9.828, 19.044], [5.556, 7.569, 21.157], [3.441, 0.52, 17.981], [1.056, 4.044, 17.393], [1.229, 5.0, 11.1], [7.302, 7.633, 17.894], [0.602, 9.116, 19.138], [9.625, 3.23, 18.991], [0.77, 2.324, 16.61], [0.215, 8.74, 15.906], [3.089, 7.243, 14.681], [4.95, 5.777, 16.456]]}, "structure_after_r2SCAN": {"cell_angstrom": [10.5, 10.5, 30.0], "elements": "O Si O Si O O O Si Si Si Si O O O O O O O Si O O O O O O O O Si Si O O O Si Si Si Si O O O O O Si O Si Si O O Si O O O Si Si Si O O Si O O O O O O O O O O Si Si O O Si O O O Hf Hf O O O O Hf Hf O O Hf O O O Hf Hf O Hf O O O O O O Hf Hf Hf O Hf Hf O O O O O O O O O Hf Hf Hf O O O O Hf Hf O O O Hf O O Hf O Hf Hf O Hf O O O O Hf O O O O O Nb Nb O Nb Cs Cs O O O O O O Cs O O Nb Cs O O", "tags": "00011100100010000111001100100010110000110000111000011111110011111011111012211122112222122111112111222211121111111112222122222211112121212212222211111111111111111111", "positions_angstrom": [[5.39, 8.342, 5.671], [2.246, 3.444, 5.755], [2.34, 6.485, 7.739], [2.387, 8.99, 11.371], [9.045, 5.298, 10.484], [6.213, 9.315, 12.466], [1.194, 2.421, 5.038], [0.856, 8.887, 6.254], [7.708, 4.601, 9.901], [4.861, 2.137, 6.37], [2.404, 6.354, 6.11], [0.125, 1.775, 7.363], [9.777, 9.419, 10.113], [1.341, 10.381, 5.816], [5.27, 7.155, 7.987], [6.27, 3.005, 6.382], [5.158, 4.375, 8.23], [1.558, 1.718, 9.466], [1.735, 1.378, 11.025], [5.617, 6.748, 12.456], [3.773, 2.955, 5.463], [7.704, 4.504, 8.265], [8.779, 10.001, 12.465], [1.823, 1.517, 15.86], [3.962, 6.274, 5.741], [1.108, 8.76, 7.851], [2.37, 8.084, 10.02], [6.443, 4.4, 7.234], [5.823, 9.786, 6.285], [7.312, 9.922, 5.696], [7.413, 10.43, 10.271], [1.628, 7.661, 5.515], [5.451, 5.274, 11.817], [6.404, 2.688, 11.45], [0.986, 2.712, 8.342], [5.941, 8.342, 8.842], [6.418, 5.698, 6.242], [5.719, 9.681, 7.914], [2.701, 0.075, 11.109], [0.9, 8.951, 12.078], [4.353, 1.982, 7.921], [0.433, 1.247, 5.859], [5.031, 0.62, 5.811], [8.786, 10.09, 6.249], [10.17, 9.935, 11.616], [5.242, 8.34, 10.28], [3.623, 8.487, 12.293], [1.553, 7.498, 8.753], [9.752, 8.802, 5.986], [9.444, 0.815, 5.397], [1.853, 4.984, 5.42], [2.637, 4.146, 11.117], [0.073, 5.193, 9.972], [5.178, 8.203, 11.896], [3.095, 3.837, 9.597], [2.35, 2.68, 11.8], [7.29, 10.387, 11.899], [5.19, 2.546, 10.357], [0.121, 3.906, 8.99], [8.699, 10.322, 7.864], [7.572, 8.207, 8.996], [6.365, 5.372, 10.443], [6.021, 3.898, 12.492], [0.31, 6.621, 9.272], [0.288, 0.942, 11.618], [2.088, 3.343, 7.354], [3.835, 5.033, 11.731], [8.404, 9.593, 9.269], [4.451, 3.158, 9.033], [7.69, 3.111, 10.559], [6.715, 1.353, 12.298], [5.295, 6.881, 6.385], [8.746, 4.724, 19.957], [7.94, -0.247, 25.765], [7.611, 8.503, 23.952], [4.996, 4.831, 21.593], [7.382, -0.266, 20.254], [3.381, 5.324, 20.537], [10.38, -0.242, 25.714], [5.083, 8.509, 23.755], [8.998, 3.344, 22.116], [5.492, 3.149, 18.271], [1.249, 3.253, 24.24], [2.688, 3.251, 25.767], [5.13, 6.757, 25.714], [9.085, 5.003, 25.34], [3.716, 2.933, 18.938], [7.939, 3.253, 25.769], [2.362, 1.503, 23.953], [2.101, -0.467, 20.143], [7.716, 3.019, 20.576], [6.034, 1.566, 19.97], [10.408, 1.694, 21.592], [1.027, -0.009, 18.353], [2.689, -0.248, 25.766], [8.984, 6.671, 21.898], [6.248, -0.268, 22.092], [3.197, 8.182, 20.7], [7.612, 1.504, 23.953], [3.834, 5.002, 25.342], [3.835, 8.501, 25.34], [6.499, 3.254, 24.242], [1.085, 6.725, 22.035], [10.023, 5.02, 21.635], [10.124, 8.269, 21.659], [2.361, 8.503, 23.952], [3.736, 3.117, 21.67], [1.057, 3.399, 22.069], [6.297, 3.183, 22.156], [0.808, 5.068, 19.96], [0.688, -0.311, 21.951], [8.485, 1.107, 21.124], [1.709, 1.513, 20.432], [2.631, 6.758, 18.041], [4.862, 1.506, 21.685], [1.248, -0.247, 24.241], [9.085, 1.503, 25.342], [10.38, 3.258, 25.711], [10.334, 1.51, 23.756], [5.303, 1.271, 17.192], [7.94, 6.753, 25.766], [1.249, 6.753, 24.238], [9.085, 8.503, 25.341], [2.689, 6.751, 25.765], [10.333, 8.512, 23.755], [10.333, 5.012, 23.755], [4.855, 8.639, 21.641], [7.228, -0.373, 18.237], [9.778, 2.204, 16.971], [2.001, 6.705, 20.054], [2.362, 5.001, 23.952], [2.23, 3.469, 20.178], [6.499, 6.753, 24.241], [3.652, -0.055, 21.611], [6.498, -0.248, 24.24], [7.644, 3.129, 18.322], [7.612, 5.002, 23.954], [10.38, 6.758, 25.711], [5.019, 8.44, 16.977], [3.834, 1.502, 25.342], [5.084, 1.508, 23.758], [5.129, 3.257, 25.713], [5.13, -0.246, 25.713], [5.083, 5.011, 23.757], [5.997, 4.297, 19.947], [9.518, 3.786, 18.302], [5.313, -0.436, 18.043], [8.694, 8.871, 20.441], [4.12, 6.654, 16.941], [11.741, 4.553, 15.367], [4.036, 0.433, 14.723], [9.664, 5.261, 17.27], [5.676, 9.052, 19.854], [5.683, 6.76, 21.912], [3.63, -0.225, 18.804], [1.264, 3.382, 18.15], [1.233, 4.972, 11.103], [7.226, 6.729, 18.946], [0.773, 8.343, 19.926], [9.949, 2.528, 19.783], [0.984, 1.635, 17.452], [-0.532, 8.417, 17.316], [3.482, 6.504, 15.312], [5.064, 5.032, 17.281]]}, "run_times": ["melt and quench of 2 cells with the learned potential PET-MAD, 64 runs (164 atoms): 2,175 to 7,073 s each on 4 vCPUs (AMD EPYC, Intel Xeon).", "r²SCAN relaxation, 127 runs (164 atoms): 113 to 1,420 s each on 16 vCPUs (AMD EPYC, Intel Xeon).", "HSE06 single point, 4 runs (164 atoms): 481 to 994 s each on 16 vCPUs (AMD EPYC, Intel Xeon)."]}